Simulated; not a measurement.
{"formula": "Mg3Rh5Si2", "space_group": "P4/mbm", "property": "relaxed structure and formation energy", "method": {"name": "r²SCAN", "program": "dft", "known_error": "On alloys and other crystals with few anions or none in our tests, it missed measured formation enthalpies by 0.05 eV per atom and volumes by 1.5% on average. Its competing phases and elements may have used any of our builds. Put on one zero, their energies agreed within 0.13 meV per atom in nine of ten, but about one magnetic run in fifty ended in another state."}, "notes": ["A learned potential took the relaxation's first steps, and DFT finished it. No distortion of lower symmetry was looked for, except any that an order of spins or orbitals brings, so the crystal may be unstable against one.", "The hull is built from a list of measured and predicted phases of these elements, in the same method. Most of those were relaxed by a learned potential and then loosely by DFT, which in a few left the potential's cell as it was.", "In our tests the cohesive energies of 22 transition metals missed by 0.4 eV per atom on average, and a compound carries its elements' errors in proportion.", "The states at the Fermi level are averaged over about 0.1 eV.", "A label such as Mg1 counts that element's sites, in the structure's order.", "The formation energy is relative to hcp Mg, fcc Rh and diamond Si.", "Our list of phases has no other structure of this formula, so none was compared."], "structure": {"cell": {"a": 9.646, "c": 3.192}, "sites": [["Mg", "2a", 0, 0, 0], ["Mg", "4g", 0.1717, 0.6717, 0], ["Rh", "2c", 0, 0.5, 0.5], ["Rh", "8j", 0.0719, 0.2081, 0.5], ["Si", "4g", 0.37, 0.87, 0]], "relaxed_in": "r²SCAN", "before_relaxation": {"source": "a calculated one from the Alexandria database", "space_group": "P4/mbm", "cell": {"a": 9.736, "c": 3.213}, "sites": [["Mg", "2a", 0, 0, 0], ["Mg", "4g", 0.1719, 0.6719, 0], ["Rh", "2c", 0, 0.5, 0.5], ["Rh", "8j", 0.0717, 0.2075, 0.5], ["Si", "4g", 0.37, 0.87, 0]]}}, "values": {"formation_energy_eV_per_atom": -0.726, "energy_above_hull_meV_per_atom": 54, "cohesive_energy_eV_per_atom": 4.89, "band_gap_eV": 0.0, "states_at_fermi_level_per_eV_per_atom": 0.31, "unenhanced_sommerfeld_coefficient_mJ_per_K2_per_mol_of_atoms": 0.72, "density_g_per_cm3": 7.2, "volume_Å3_per_atom": 14.85, "magnetic_order": "none", "dimensions_of_bonding": 3, "is_polar": false, "nearest_neighbours_Å": {"Rh–Si": 2.3, "Mg–Rh": 2.66, "Mg–Si": 2.7}, "neighbours": {"Mg1": "8 Rh at 2.66 Å [cube]", "Mg2": "3 Si (1 at 2.70 and 2 at 2.94 Å), 10 Rh (2 at 2.83, 4 at 2.96 and 4 at 3.07 Å) and 2 Mg at 3.19 Å", "Rh1": "4 Si at 2.39 Å, 4 Mg at 2.83 Å and 4 Rh at 2.90 Å", "Rh2": "2 Si at 2.30 Å (88° apart), 6 Mg (2 at 2.66, 2 at 2.96 and 2 at 3.07 Å) and 4 Rh (1 at 2.90 and 3 at 3.00 Å)", "Si": "6 Rh (4 at 2.30 and 2 at 2.39 Å) and 3 Mg (1 at 2.70 and 2 at 2.94 Å)"}, "shortest_distances_of_other_pairs_Å": {"Si–Si": 3.19}, "lowest_mixture_of_other_formulas": [{"formula": "Mg2Rh3Si", "space_group": "Cmmm", "share_of_atoms": 0.6, "formation_energy_eV_per_atom": -0.768, "structure_is_from": "Alexandria"}, {"formula": "MgRh2Si", "space_group": "Fm-3m", "share_of_atoms": 0.4, "formation_energy_eV_per_atom": -0.799, "structure_is_from": "the Materials Project"}], "energy_above_that_mixture_meV_per_atom": 54}, "notes_on_the_results": {"notes": ["No lower state came from starting with parallel spins."]}, "run_times": {"relaxation_and_ground_state": ["The learned potential PET-MAD, first guess at the structure, which DFT may not use (20 atoms): 12 s on 4 vCPUs (AMD EPYC).", "r²SCAN single point, 4 runs (20 atoms): from 25 s (108 k-points, light settings) to 59 s (108 k-points, spin-polarised, light settings) on 4 vCPUs (Intel Xeon), summing to 3.2 min.", "r²SCAN single point (20 atoms, 288 k-points): 11 s on 16 vCPUs (Intel Xeon).", "r²SCAN relaxation (20 atoms, 126 k-points, 6 steps): 26 s on 16 vCPUs (Intel Xeon).", "r²SCAN single point with band energies (20 atoms, 144 k-points, bands at 108 k-points): 14 s on 16 vCPUs (Intel Xeon).", "Together these used 27 vCPU-minutes."]}}